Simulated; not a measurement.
{"material": "amorphous La₀.₇Ta₀.₃O₁.₈ on Ge", "family": "amorphous insulators on silicon, germanium and other cubic channels", "design": {"channel": "Ge", "host": "La", "guest": "Ta", "share": 0.3, "nitrogen": 0}, "what": "one periodic stack of amorphous La₀.₇Ta₀.₃O₁.₈ and Ge(001), with two interfaces", "formula": "La28Ta12Ge88O88", "method": "A stack is periodic, with two abrupt interfaces on Ge(001), and has no native oxide, interlayer, hydrogen or fixed charge. The insulator has just enough extra anions to take the electrons of the faces' cut bonds. The insulator was melted and quenched between the faces by the learned potential PET-MAD, with every mass set to 25 u, under restraints that keep the channel whole, its back bonds free of anions, the anions apart and the film unpolarised. Then r²SCAN relaxed it for up to about eight steps at one k-point, with the channel's inner planes held, and lined up the two sides by the potentials at their atoms. The insulator's edges are medians over 6 cells of the glass alone, which PET-MAD quenched and r²SCAN relaxed. They are from PBE0 with 1/ε∞ of exact exchange, in one snapshot of PET-MAD's zero-point and 300 K vibrations. The channel's edges are HSE06's at r²SCAN's lattice, with the valence edge raised as spin–orbit coupling raises r²SCAN's. The code is our DFT code, but for the channel's lattice and spin–orbit shift and the glass's ε∞, which are VASP's.", "check_against_measurements": {"summary": "This method failed its check, against internal photoemission from one group on 12 channels and photoemission from seven groups on silicon. Between channels, a change in the insulator's conduction edge over the channel's valence edge was 0.68 eV off (root mean square), where 0.5 was allowed and predicting no change gives 0.70. A change of insulator was 0.69 eV off for electrons, against 0.64, and 0.87 for holes, against 0.92. Without silica, both were about twice as far off as predicting no change. Against internal photoemission, the conduction edges of insulators other than silica lay 0.5 eV too low on silicon, on average, and 0.5 eV too high on germanium. Barriers for holes were 0.7 eV too high on average, and Al₂O₃'s and HfO₂'s on silicon 0.9 to 2.3 eV too high. Nine of the alloy channels weren't compared, SiGe among them. The channel's gap, which the barrier for electrons subtracts, is unchecked, as are the density, the permittivity and the bonds.", "properties": {}}, "caveats": ["The potential feels no long-range field, and it sets where the ions near the interface end up, and so the interface's dipole. Melting eight pairs again in r²SCAN moved their mean barriers by up to 0.7 eV, and the standard errors leave that out.", "A stack has a gap if r²SCAN gives it over 0.3 eV at its one k-point. The others are averaged in, and the mean is unsound if they are the majority.", "By our own rule, a cell is partly crystallised if its cations' strongest Bragg peak is over half a perfect crystal's. Glassy ones have 0.15 to 0.4 of it, and some lie between.", "The hybrid's gaps of these glasses can miss those of real films by about 2 eV either way. Silica's is 9.9 eV against a measured 8.9 (Afanas'ev and Stesmans, 2000)."], "against_photoemission": "This very pair wasn't compared. In the check's Hf₂La₂O₇ on Ge, the insulator's conduction edge over the channel's valence edge is 0.71 eV above one group's measured value, and the barrier for holes is 0.65 eV below what follows from that group's gap of the insulator. This design may miss by another amount.", "this_stack": {"electron_barrier_ev": 2.907, "hole_barrier_ev": 2.145, "r2scan_gap_at_one_k_point_ev": 0.478}, "mean_of_all_stacks": {"electron_barrier_ev": 2.734, "hole_barrier_ev": 2.319, "percent_with_a_gap": 80.0}, "partly_crystallised": false, "strongest_bragg_peak_of_the_cations": 0.264, "mean_atom_of_the_channel_faces": {"bonds_to_insulator_anions": 1.938, "bonds_to_insulator_cations": 0.0, "bonds_along_the_face": 0.0, "share_with_under_four_bonds": 0.062}, "largest_force_left_ev_angstrom": 0.129, "quench_ps": 13.8, "structure_from_learned_potential": {"lattice_angstrom": [[11.361, 0.0, 0.0], [0.0, 11.361, 0.0], [0.0, 0.0, 32.87]], "sites_fractional": [["Ge", 0.0102, 0.0193, 0.4472], ["Ge", 0.2367, 0.2201, 0.4342], ["Ge", 0.989, 0.4813, 0.4165], ["Ge", 0.2732, 0.7805, 0.4339], ["Ge", 0.4822, 0.9863, 0.426], ["Ge", 0.7762, 0.2745, 0.431], ["Ge", 0.5253, 0.5183, 0.4403], ["Ge", 0.7435, 0.7278, 0.4353], ["Ge", 0.138, 0.3608, 0.386], ["Ge", 0.3641, 0.1169, 0.3848], ["Ge", 0.1178, 0.8871, 0.3936], ["Ge", 0.3808, 0.6258, 0.3941], ["Ge", 0.6223, 0.3786, 0.3912], ["Ge", 0.8848, 0.1179, 0.392], ["Ge", 0.6304, 0.8686, 0.3907], ["Ge", 0.8658, 0.6257, 0.384], ["Ge", 0.9997, 0.2454, 0.3454], ["Ge", 0.242, 0.9932, 0.3441], ["Ge", 0.0023, 0.7541, 0.3474], ["Ge", 0.2558, 0.5028, 0.3476], ["Ge", 0.4976, 0.2497, 0.3475], ["Ge", 0.7511, 0.0007, 0.3481], ["Ge", 0.5019, 0.7479, 0.3473], ["Ge", 0.7432, 0.4964, 0.3443], ["Ge", 0.125, 0.125, 0.3024], ["Ge", 0.375, 0.375, 0.3024], ["Ge", 0.125, 0.625, 0.3024], ["Ge", 0.375, 0.875, 0.3024], ["Ge", 0.625, 0.125, 0.3024], ["Ge", 0.875, 0.375, 0.3024], ["Ge", 0.625, 0.625, 0.3024], ["Ge", 0.875, 0.875, 0.3024], ["Ge", 0.0, 0.0, 0.2592], ["Ge", 0.25, 0.25, 0.2592], ["Ge", 0.0, 0.5, 0.2592], ["Ge", 0.25, 0.75, 0.2592], ["Ge", 0.5, 0.0, 0.2592], ["Ge", 0.75, 0.25, 0.2592], ["Ge", 0.5, 0.5, 0.2592], ["Ge", 0.75, 0.75, 0.2592], ["Ge", 0.125, 0.375, 0.216], ["Ge", 0.375, 0.125, 0.216], ["Ge", 0.125, 0.875, 0.216], ["Ge", 0.375, 0.625, 0.216], ["Ge", 0.625, 0.375, 0.216], ["Ge", 0.875, 0.125, 0.216], ["Ge", 0.625, 0.875, 0.216], ["Ge", 0.875, 0.625, 0.216], ["Ge", 0.0, 0.25, 0.1728], ["Ge", 0.25, 0.0, 0.1728], ["Ge", 0.0, 0.75, 0.1728], ["Ge", 0.25, 0.5, 0.1728], ["Ge", 0.5, 0.25, 0.1728], ["Ge", 0.75, 0.0, 0.1728], ["Ge", 0.5, 0.75, 0.1728], ["Ge", 0.75, 0.5, 0.1728], ["Ge", 0.125, 0.125, 0.1296], ["Ge", 0.375, 0.375, 0.1296], ["Ge", 0.125, 0.625, 0.1296], ["Ge", 0.375, 0.875, 0.1296], ["Ge", 0.625, 0.125, 0.1296], ["Ge", 0.875, 0.375, 0.1296], ["Ge", 0.625, 0.625, 0.1296], ["Ge", 0.875, 0.875, 0.1296], ["Ge", 0.0033, 0.9978, 0.0836], ["Ge", 0.2497, 0.2521, 0.0836], ["Ge", 0.0073, 0.4966, 0.0835], ["Ge", 0.2445, 0.7537, 0.0848], ["Ge", 0.4979, 0.002, 0.0892], ["Ge", 0.7526, 0.2509, 0.0884], ["Ge", 0.4999, 0.5, 0.086], ["Ge", 0.7566, 0.7455, 0.0865], ["Ge", 0.134, 0.3766, 0.035], ["Ge", 0.3851, 0.1285, 0.0443], ["Ge", 0.1278, 0.8792, 0.0357], ["Ge", 0.3672, 0.6197, 0.0443], ["Ge", 0.641, 0.3846, 0.0458], ["Ge", 0.872, 0.1273, 0.0445], ["Ge", 0.6217, 0.8723, 0.0501], ["Ge", 0.8884, 0.6318, 0.0412], ["Ge", 0.9727, 0.2669, 0.9986], ["Ge", 0.289, 0.9877, 0.9982], ["Ge", 0.021, 0.7318, 0.9909], ["Ge", 0.2482, 0.5251, 0.99], ["Ge", 0.5364, 0.241, 0.0065], ["Ge", 0.7228, 0.0117, 0.0081], ["Ge", 0.4884, 0.7587, 0.0084], ["Ge", 0.7757, 0.495, 0.9995], ["Ta", 0.4748, 0.9547, 0.5748], ["O", 0.1228, 0.1212, 0.716], ["La", 0.5174, 0.2379, 0.4993], ["O", 0.4591, 0.2008, 0.7609], ["O", 0.9819, 0.2028, 0.9499], ["O", 0.0417, 0.7188, 0.5333], ["O", 0.8097, 0.3997, 0.5645], ["O", 0.254, 0.6778, 0.7625], ["O", 0.5496, 0.9654, 0.9058], ["La", 0.722, 0.7622, 0.9244], ["O", 0.2467, 0.6769, 0.8718], ["O", 0.9001, 0.1324, 0.6965], ["O", 0.5536, 0.9037, 0.6986], ["La", 0.542, 0.4945, 0.9211], ["O", 0.7758, 0.6332, 0.7772], ["O", 0.895, 0.384, 0.447], ["La", 0.4662, 0.158, 0.9137], ["Ta", 0.0411, 0.0957, 0.5884], ["La", 0.2405, 0.9853, 0.6677], ["O", 0.3671, 0.9436, 0.747], ["O", 0.276, 0.3298, 0.808], ["La", 0.7094, 0.8142, 0.7356], ["O", 0.5113, 0.2195, 0.8454], ["O", 0.6779, 0.2428, 0.9062], ["O", 0.1308, 0.6245, 0.9756], ["O", 0.6377, 0.3381, 0.7968], ["Ta", 0.489, 0.0456, 0.7254], ["O", 0.8608, 0.6772, 0.6024], ["O", 0.6048, 0.6417, 0.7035], ["La", 0.137, 0.1386, 0.9078], ["O", 0.6981, 0.4518, 0.8709], ["O", 0.2907, 0.0548, 0.9502], ["O", 0.3284, 0.2576, 0.4738], ["O", 0.9458, 0.6179, 0.7077], ["La", 0.8223, 0.6279, 0.5365], ["O", 0.9502, 0.1418, 0.7779], ["O", 0.4003, 0.0995, 0.6817], ["Ta", 0.0094, 0.0079, 0.7384], ["O", 0.8799, 0.3867, 0.9803], ["O", 0.1853, 0.8306, 0.9284], ["La", 0.3916, 0.8141, 0.9117], ["O", 0.4256, 0.836, 0.5397], ["O", 0.087, 0.9443, 0.6131], ["O", 0.7757, 0.9338, 0.9654], ["La", 0.5687, 0.9367, 0.8331], ["Ta", 0.8682, 0.5299, 0.7473], ["O", 0.9952, 0.4835, 0.7792], ["O", 0.503, 0.0967, 0.5502], ["O", 0.3908, 0.8691, 0.9871], ["O", 0.3781, 0.8891, 0.4504], ["O", 0.7745, 0.4074, 0.7281], ["La", 0.988, 0.7597, 0.647], ["La", 0.7299, 0.0409, 0.6475], ["La", 0.5915, 0.5789, 0.8181], ["La", 0.2326, 0.8197, 0.8099], ["O", 0.1209, 0.1764, 0.6386], ["La", 0.1964, 0.8667, 0.5484], ["O", 0.0777, 0.3508, 0.7168], ["O", 0.8206, 0.7547, 0.4792], ["O", 0.2966, 0.2571, 0.8996], ["La", 0.7898, 0.0733, 0.9115], ["O", 0.0614, 0.2602, 0.5668], ["O", 0.5685, 0.6798, 0.8821], ["La", 0.9086, 0.4153, 0.9008], ["O", 0.4931, 0.4647, 0.4889], ["O", 0.3697, 0.9063, 0.8495], ["O", 0.9349, 0.34, 0.6458], ["La", 0.248, 0.4422, 0.8753], ["O", 0.7984, 0.8423, 0.6671], ["O", 0.2755, 0.7752, 0.6726], ["O", 0.3315, 0.9735, 0.6008], ["O", 0.7364, 0.2514, 0.4824], ["La", 0.0524, 0.2943, 0.8019], ["La", 0.555, 0.4539, 0.7014], ["La", 0.4217, 0.7441, 0.7258], ["O", 0.8822, 0.0951, 0.5942], ["O", 0.6373, 0.1323, 0.7018], ["La", 0.9118, 0.9459, 0.828], ["O", 0.0763, 0.574, 0.448], ["Ta", 0.4421, 0.3193, 0.801], ["O", 0.2302, 0.7315, 0.4836], ["O", 0.9699, 0.0576, 0.879], ["O", 0.4606, 0.6889, 0.619], ["Ta", 0.6928, 0.285, 0.8488], ["O", 0.0533, 0.8974, 0.6992], ["O", 0.0893, 0.9501, 0.7838], ["O", 0.2377, 0.5242, 0.5295], ["O", 0.7355, 0.5461, 0.9507], ["O", 0.2343, 0.7083, 0.5893], ["O", 0.8573, 0.9463, 0.7542], ["O", 0.3241, 0.5127, 0.9436], ["O", 0.4927, 0.3167, 0.9628], ["Ta", 0.1167, 0.6028, 0.5033], ["O", 0.4688, 0.4594, 0.7674], ["Ta", 0.101, 0.7181, 0.8988], ["O", 0.6282, 0.1226, 0.9845], ["La", 0.1654, 0.5453, 0.7203], ["O", 0.4515, 0.4503, 0.8527], ["O", 0.8575, 0.3139, 0.8394], ["La", 0.6656, 0.7062, 0.6298], ["O", 0.1028, 0.1545, 0.4536], ["O", 0.6949, 0.2418, 0.6239], ["O", 0.6354, 0.6402, 0.5609], ["O", 0.6174, 0.0088, 0.7695], ["O", 0.5542, 0.7636, 0.7872], ["La", 0.7454, 0.1727, 0.758], ["La", 0.9273, 0.293, 0.5158], ["O", 0.0455, 0.7962, 0.8532], ["Ta", 0.7852, 0.3705, 0.6196], ["O", 0.3332, 0.4924, 0.6038], ["La", 0.1466, 0.4415, 0.5893], ["O", 0.3616, 0.5559, 0.6891], ["O", 0.6369, 0.6228, 0.4542], ["O", 0.6071, 0.9161, 0.6062], ["O", 0.0057, 0.4854, 0.524], ["O", 0.0809, 0.0365, 0.538], ["O", 0.5405, 0.7044, 0.9617], ["O", 0.7631, 0.8824, 0.8706], ["O", 0.1405, 0.5708, 0.6491], ["O", 0.7335, 0.1171, 0.8374], ["La", 0.4428, 0.617, 0.5471], ["O", 0.9577, 0.7447, 0.9414], ["Ta", 0.0268, 0.2332, 0.6823], ["Ta", 0.3088, 0.64, 0.6363], ["O", 0.6919, 0.486, 0.6427], ["O", 0.0762, 0.3171, 0.8717], ["O", 0.0516, 0.5529, 0.8948], ["O", 0.5473, 0.083, 0.4596]]}, "structure_after_r2scan": {"lattice_angstrom": [[11.361, 0.0, 0.0], [0.0, 11.361, 0.0], [0.0, 0.0, 32.87]], "sites_fractional": [["Ge", 0.0178, 0.02, 0.4512], ["Ge", 0.2414, 0.2232, 0.432], ["Ge", 0.9857, 0.4799, 0.4173], ["Ge", 0.2693, 0.7833, 0.4339], ["Ge", 0.4811, 0.9875, 0.4255], ["Ge", 0.7749, 0.2731, 0.4316], ["Ge", 0.5215, 0.5164, 0.4409], ["Ge", 0.7395, 0.7278, 0.4348], ["Ge", 0.134, 0.3616, 0.3853], ["Ge", 0.3652, 0.1173, 0.3829], ["Ge", 0.1117, 0.8872, 0.3927], ["Ge", 0.3763, 0.6246, 0.394], ["Ge", 0.6202, 0.3764, 0.3908], ["Ge", 0.8855, 0.1147, 0.3926], ["Ge", 0.6293, 0.8693, 0.3899], ["Ge", 0.8647, 0.6254, 0.3841], ["Ge", 0.9972, 0.2428, 0.346], ["Ge", 0.2398, 0.9911, 0.3444], ["Ge", 0.0015, 0.7522, 0.3469], ["Ge", 0.2537, 0.5017, 0.3472], ["Ge", 0.4979, 0.2491, 0.3464], ["Ge", 0.7514, 0.0013, 0.3478], ["Ge", 0.5002, 0.7464, 0.3477], ["Ge", 0.7423, 0.496, 0.3447], ["Ge", 0.125, 0.125, 0.3024], ["Ge", 0.375, 0.375, 0.3024], ["Ge", 0.125, 0.625, 0.3024], ["Ge", 0.375, 0.875, 0.3024], ["Ge", 0.625, 0.125, 0.3024], ["Ge", 0.875, 0.375, 0.3024], ["Ge", 0.625, 0.625, 0.3024], ["Ge", 0.875, 0.875, 0.3024], ["Ge", 0.0, 0.0, 0.2592], ["Ge", 0.25, 0.25, 0.2592], ["Ge", 0.0, 0.5, 0.2592], ["Ge", 0.25, 0.75, 0.2592], ["Ge", 0.5, 0.0, 0.2592], ["Ge", 0.75, 0.25, 0.2592], ["Ge", 0.5, 0.5, 0.2592], ["Ge", 0.75, 0.75, 0.2592], ["Ge", 0.125, 0.375, 0.216], ["Ge", 0.375, 0.125, 0.216], ["Ge", 0.125, 0.875, 0.216], ["Ge", 0.375, 0.625, 0.216], ["Ge", 0.625, 0.375, 0.216], ["Ge", 0.875, 0.125, 0.216], ["Ge", 0.625, 0.875, 0.216], ["Ge", 0.875, 0.625, 0.216], ["Ge", 0.0, 0.25, 0.1728], ["Ge", 0.25, 0.0, 0.1728], ["Ge", 0.0, 0.75, 0.1728], ["Ge", 0.25, 0.5, 0.1728], ["Ge", 0.5, 0.25, 0.1728], ["Ge", 0.75, 0.0, 0.1728], ["Ge", 0.5, 0.75, 0.1728], ["Ge", 0.75, 0.5, 0.1728], ["Ge", 0.125, 0.125, 0.1296], ["Ge", 0.375, 0.375, 0.1296], ["Ge", 0.125, 0.625, 0.1296], ["Ge", 0.375, 0.875, 0.1296], ["Ge", 0.625, 0.125, 0.1296], ["Ge", 0.875, 0.375, 0.1296], ["Ge", 0.625, 0.625, 0.1296], ["Ge", 0.875, 0.875, 0.1296], ["Ge", 0.0027, 0.9984, 0.0841], ["Ge", 0.2497, 0.2514, 0.0847], ["Ge", 0.0053, 0.4993, 0.0842], ["Ge", 0.2436, 0.7542, 0.0853], ["Ge", 0.4962, 0.0033, 0.0897], ["Ge", 0.7523, 0.2511, 0.0883], ["Ge", 0.4993, 0.5, 0.0868], ["Ge", 0.7549, 0.7474, 0.0876], ["Ge", 0.1351, 0.3789, 0.0374], ["Ge", 0.3822, 0.1274, 0.0442], ["Ge", 0.1264, 0.8784, 0.0357], ["Ge", 0.369, 0.6227, 0.0453], ["Ge", 0.6368, 0.3838, 0.0457], ["Ge", 0.8729, 0.1277, 0.0441], ["Ge", 0.6215, 0.8744, 0.0512], ["Ge", 0.8847, 0.6354, 0.0422], ["Ge", 0.9741, 0.2752, 0.0016], ["Ge", 0.286, 0.9859, 0.9986], ["Ge", 0.0202, 0.7296, 0.9919], ["Ge", 0.2477, 0.526, 0.9927], ["Ge", 0.5336, 0.2382, 0.0068], ["Ge", 0.7232, 0.0106, 0.0088], ["Ge", 0.4886, 0.7627, 0.0097], ["Ge", 0.7727, 0.4981, 0.0014], ["Ta", 0.4645, 0.9513, 0.5753], ["O", 0.1142, 0.1248, 0.7164], ["La", 0.5153, 0.2356, 0.5005], ["O", 0.4516, 0.2076, 0.7605], ["O", 0.9925, 0.225, 0.9518], ["O", 0.0296, 0.7279, 0.5317], ["O", 0.7975, 0.4092, 0.5661], ["O", 0.2471, 0.6843, 0.7649], ["O", 0.554, 0.9716, 0.9075], ["La", 0.7185, 0.7606, 0.9239], ["O", 0.2439, 0.6815, 0.8716], ["O", 0.892, 0.1327, 0.6974], ["O", 0.5459, 0.9085, 0.6995], ["La", 0.5414, 0.4877, 0.9218], ["O", 0.7663, 0.6354, 0.7782], ["O", 0.8929, 0.3805, 0.4467], ["La", 0.4526, 0.1574, 0.9131], ["Ta", 0.0343, 0.102, 0.5886], ["La", 0.2296, 0.9921, 0.6688], ["O", 0.362, 0.9505, 0.7501], ["O", 0.2679, 0.3355, 0.8086], ["La", 0.7036, 0.8185, 0.737], ["O", 0.5018, 0.2168, 0.8448], ["O", 0.6627, 0.2536, 0.9073], ["O", 0.1187, 0.6101, 0.9817], ["O", 0.6288, 0.3432, 0.798], ["Ta", 0.4817, 0.0514, 0.7259], ["O", 0.8543, 0.677, 0.6049], ["O", 0.5971, 0.6476, 0.7048], ["La", 0.1254, 0.141, 0.9083], ["O", 0.6959, 0.4586, 0.8713], ["O", 0.2803, 0.0503, 0.9504], ["O", 0.3342, 0.2643, 0.4705], ["O", 0.9377, 0.6228, 0.7092], ["La", 0.8171, 0.6363, 0.5393], ["O", 0.9422, 0.1464, 0.779], ["O", 0.3912, 0.1033, 0.6825], ["Ta", 0.0006, 0.0119, 0.7393], ["O", 0.8782, 0.3916, 0.9842], ["O", 0.1852, 0.8125, 0.9355], ["La", 0.3881, 0.809, 0.9127], ["O", 0.4106, 0.8319, 0.541], ["O", 0.0768, 0.9509, 0.6138], ["O", 0.7726, 0.9299, 0.9666], ["La", 0.5592, 0.946, 0.8328], ["Ta", 0.8609, 0.5335, 0.7486], ["O", 0.9896, 0.4919, 0.7807], ["O", 0.4904, 0.0908, 0.5486], ["O", 0.3912, 0.8716, 0.9881], ["O", 0.3752, 0.891, 0.4484], ["O", 0.7693, 0.4081, 0.7301], ["La", 0.9841, 0.7589, 0.6493], ["La", 0.721, 0.0429, 0.6482], ["La", 0.5843, 0.5837, 0.8193], ["La", 0.2288, 0.8308, 0.8108], ["O", 0.1103, 0.1829, 0.6387], ["La", 0.1849, 0.8672, 0.5522], ["O", 0.0666, 0.3533, 0.7187], ["O", 0.8124, 0.7586, 0.4788], ["O", 0.2856, 0.2594, 0.9011], ["La", 0.7618, 0.0712, 0.9119], ["O", 0.055, 0.2677, 0.5668], ["O", 0.5576, 0.6778, 0.8846], ["La", 0.9059, 0.4124, 0.9022], ["O", 0.4931, 0.4648, 0.4897], ["O", 0.3603, 0.9184, 0.8545], ["O", 0.9202, 0.3424, 0.6474], ["La", 0.2422, 0.4444, 0.8766], ["O", 0.7893, 0.8455, 0.6682], ["O", 0.2644, 0.7805, 0.6747], ["O", 0.3231, 0.9747, 0.6019], ["O", 0.7304, 0.2521, 0.4823], ["La", 0.0448, 0.2999, 0.8016], ["La", 0.5466, 0.458, 0.704], ["La", 0.4143, 0.7502, 0.7273], ["O", 0.8749, 0.102, 0.5918], ["O", 0.6297, 0.1377, 0.7021], ["La", 0.9056, 0.9548, 0.8301], ["O", 0.0728, 0.5736, 0.4477], ["Ta", 0.4341, 0.3225, 0.8019], ["O", 0.22, 0.7386, 0.4825], ["O", 0.95, 0.0634, 0.8841], ["O", 0.445, 0.6996, 0.6191], ["Ta", 0.685, 0.2905, 0.8495], ["O", 0.0447, 0.9008, 0.7004], ["O", 0.0814, 0.9559, 0.785], ["O", 0.2282, 0.5363, 0.53], ["O", 0.7327, 0.5444, 0.9521], ["O", 0.1998, 0.7095, 0.5957], ["O", 0.8502, 0.9495, 0.7565], ["O", 0.3195, 0.5163, 0.9457], ["O", 0.4819, 0.3108, 0.9639], ["Ta", 0.1066, 0.61, 0.5032], ["O", 0.4602, 0.4659, 0.7697], ["Ta", 0.0985, 0.7192, 0.8995], ["O", 0.6282, 0.1216, 0.9855], ["La", 0.1583, 0.5474, 0.7242], ["O", 0.4477, 0.446, 0.8547], ["O", 0.8496, 0.3151, 0.8403], ["La", 0.6555, 0.7105, 0.6321], ["O", 0.1196, 0.1427, 0.4518], ["O", 0.6849, 0.243, 0.6227], ["O", 0.6285, 0.643, 0.5625], ["O", 0.6107, 0.0148, 0.7697], ["O", 0.5437, 0.7683, 0.7892], ["La", 0.7386, 0.1786, 0.7584], ["La", 0.9126, 0.3023, 0.5204], ["O", 0.0451, 0.8109, 0.8565], ["Ta", 0.772, 0.374, 0.6212], ["O", 0.3252, 0.5018, 0.6039], ["La", 0.1371, 0.4531, 0.5913], ["O", 0.3538, 0.5614, 0.6903], ["O", 0.6314, 0.6232, 0.4511], ["O", 0.5986, 0.918, 0.6067], ["O", 0.9939, 0.4944, 0.524], ["O", 0.0804, 0.0424, 0.5385], ["O", 0.5417, 0.7061, 0.9639], ["O", 0.7529, 0.8782, 0.869], ["O", 0.1337, 0.5654, 0.6533], ["O", 0.7232, 0.1208, 0.8394], ["La", 0.4364, 0.6154, 0.5497], ["O", 0.9555, 0.7419, 0.9431], ["Ta", 0.0171, 0.237, 0.6833], ["Ta", 0.2973, 0.6461, 0.6392], ["O", 0.6756, 0.4867, 0.6445], ["O", 0.0698, 0.3208, 0.872], ["O", 0.0474, 0.5568, 0.8959], ["O", 0.5464, 0.0832, 0.459]]}, "definitions": "The barrier for holes is the channel's valence edge less the insulator's, and that for electrons is the insulator's conduction edge less the channel's. By our own rule, the glass's valence edge passes over one filled level for every 20 anions, which in oxides usually puts it 0.2 to 0.7 eV under the highest, and with nitrogen can put it further. Its conduction edge passes over up to as many empty levels that are spread over fewer than ten atoms.", "run_times": ["r²SCAN and HSE06 on the channel's crystal in our DFT code (8 atoms): 44 s on 16 vCPUs (Intel Xeon).", "melt, quench and vibrations of the glass with PET-MAD, 6 runs (95 atoms): 2,157 to 3,503 s each on 4 vCPUs (AMD EPYC).", "r²SCAN relaxation of the glass in our DFT code, 6 runs (95 atoms): 153 to 1,189 s each on 16 vCPUs (AMD EPYC, Intel Xeon).", "levels of the glass in our DFT code, once with HSE06 and twice with dielectric-dependent PBE0, 6 runs (95 atoms): 379 to 467 s each on 16 vCPUs (AMD EPYC, Intel Xeon).", "melt and quench of the insulator on the channel with PET-MAD, 10 runs (216 atoms): 802 to 1,340 s each on 16 vCPUs (AMD EPYC).", "r²SCAN relaxation of the stack in our DFT code, 10 runs (216 atoms): 286 to 861 s each on 16 vCPUs (AMD EPYC, Intel Xeon)."]}